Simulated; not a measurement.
{"formula": "HoSnGe", "space_group": "Cmcm", "property": "electric field gradients and quadrupole couplings", "method": {"name": "r²SCAN", "program": "our DFT code", "known_error": "In our tests on 74 crystals, 83 quadrupole couplings of various elements lay typically 10% from the measured ones, and within 25% four times in five, though small ones can be far off."}, "notes": ["The gradients are for atoms at rest. Vzz is the tensor's principal value of largest size. A coupling is the size of eQVzz/h, for the isotope's tabulated quadrupole moment Q (Stone, IAEA, INDC(NDS)-0833, 2021).", "Spin–orbit coupling is left out, which can move the gradients at and beside Sn. In our tests it moved some heavy elements' by next to nothing, and Bi's in Bi₂Se₃ by over half.", "In our tests on five metals of lanthanides with 4f in the core, each relaxed in both codes, our DFT code's and VASP's gradients at atoms other than the lanthanide and Pt differed by up to a quarter, and small ones and their asymmetries by more.", "Any hyperfine field from the 4f moments of Ho is left out.", "The remaining notes are on the crystal's structure and ground state.", "Ho is calculated as trivalent, with its 4f electrons held in the core, so their moment and levels are left out. Its PAW file is pslibrary's, regenerated with an added f projector that was set by agreement with VASP.", "The ground state's values with spin–orbit coupling are our DFT code's without it, plus the changes that VASP finds in r²SCAN, since our DFT code can't add it with our PAW files that hold 4f electrons in the core."], "caution": "Some of these results are doubtful; see the notes after them.", "structure": {"cell": {"a": 4.231, "b": 16.469, "c": 4.017}, "sites": [["Ho", "4c", 0, 0.0954, 0.25], ["Sn", "4c", 0, 0.7441, 0.25], ["Ge", "4c", 0, 0.449, 0.25]], "relaxed_in": "r²SCAN", "starting_structure": "a calculated one from the Materials Project"}, "values": {"sites": {"Ho": {"Vzz_1e21_V_per_m2": null}, "Sn": {"Vzz_1e21_V_per_m2": -17.2, "asymmetry": 0.14}, "Ge": {"Vzz_1e21_V_per_m2": -10.9, "asymmetry": 0.67, "Vzz_axis": "along a", "isotope": "73Ge", "quadrupole_coupling_size_MHz": 51.7, "highest_NQR_line_MHz": 8.29}}}, "ground_state": {"method": "r²SCAN", "program": "our DFT code", "energy_above_hull_meV_per_atom": 0, "magnetic_order_without_4f_moments": "none"}, "notes_on_the_results": {"notes": ["In 10²¹ V/m², Vzz comes out as −3.22 (asymmetry 0.90) at Ho. That isn't given as a value, since the 4f electrons are frozen as a round shell, which leaves out their own gradient.", "By Löwdin's projections, Ge's p orbital along the axis of Vzz holds 1.12 electrons, and the two across it 0.87 each on average. These counts move charge from anions to cations, so they compare only between sites with like neighbours, and to about 0.03 electron. In our tests such counts followed large changes of a gradient, but not always those of about 10%.", "At Sn, a coarser mesh of k-points may change the gradient by up to a quarter, or by 0.04 × 10²¹ V/m² where it is small.", "Where the asymmetry is near 1, Vzz's sign and axis say little."]}, "run_times": {"this_property": ["Our DFT code, r²SCAN single point with electric field gradients, 2 runs (6 atoms): 8 s (1,404 k-points) and 15 s (2,750 k-points) on 16 vCPUs (AMD EPYC).", "Our DFT code, r²SCAN single point (6 atoms, 576 k-points): 20 s on 4 vCPUs (AMD EPYC).", "Together these used 7.5 vCPU-minutes."]}}